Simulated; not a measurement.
{"formula": "TlCd3Cl7", "space_group": "C2/m", "property": "band gap", "method": {"name": "HSE06, without phonons or spin–orbit coupling, but for the values that name the coupling", "program": "dft", "known_error": "In our tests on 31 oxides and halides of Zn, Cd, Ga, In, Ge, Sn or Sb, HSE06's gap was nearly always narrower than the measured one, by 0.55 eV on average."}, "notes": ["The change that spin–orbit coupling makes to the gap is from HSE06 made self-consistent with it.", "In our tests on five halides of Tl or Pb, HSE06's gap with the coupling was 0.4 to 1.0 eV narrower than the measured one.", "Coordinates of k are in the reciprocal axes of the conventional cell."], "caution": "The crystal's structure or ground state is in some doubt; see the notes after the results.", "structure": {"cell": {"a": 8.885, "b": 9.518, "c": 6.507, "beta": 102.31}, "sites": [["Tl", "2a", 0, 0, 0], ["Cd", "2b", 0, 0.5, 0], ["Cd", "4h", 0, 0.279, 0.5], ["Cl", "2c", 0, 0, 0.5], ["Cl", "4i", 0.3456, 0, 0.2926], ["Cl", "8j", 0.1623, 0.2987, 0.2232]], "relaxed_in": "r²SCAN+rVV10", "starting_structure": "a calculated one from the Alexandria database"}, "values": {"band_gap_eV": 3.82, "gap_type": "indirect", "valence_top_at": "zone-boundary point k = (0, 0, 0.5)", "conduction_bottom_at": "Γ", "least_direct_gap_eV": 4.21, "least_direct_gap_at": "zone-boundary point k = (0, 0, 0.5)", "band_gap_with_spin_orbit_eV": 3.81, "least_direct_gap_with_spin_orbit_eV": 4.14}, "ground_state": {"method": "r²SCAN+rVV10", "program": "dft", "energy_above_hull_meV_per_atom": 60, "band_gap_eV": 3.17, "band_gap_with_spin_orbit_eV": 3.17, "magnetic_order": "none"}, "notes_on_the_results": {"notes": ["The remaining notes are on the crystal's structure and ground state.", "The crystal's relaxation moved far from the starting structure.", "The crystal's strongest bonds, judged by their lengths, formed layers before its relaxation, and now form a three-dimensional network."]}, "run_times": {"this_property": ["HSE06 single point with band energies (11 atoms, 3×3×3 k-mesh, bands at 6 k-points): 22 s on 16 vCPUs (Intel Xeon).", "HSE06 single point (11 atoms, 18 k-points): 11 s on 16 vCPUs (Intel Xeon).", "HSE06+SOC single point (11 atoms, 18 k-points): 71 s on 16 vCPUs (Intel Xeon).", "Together these used 28 vCPU-minutes."]}}